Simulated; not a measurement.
{"step": "Al(iPr-amd)* → Al* + iPr-amd*", "abbreviations": {"iPr-amd": "N,N'-diisopropylacetamidinate, C8H17N2"}, "face": "CoAl(110)", "about": "Part of a network of reactions for the thermal atomic layer deposition of CoAl on itself. The slab was cut from the crystal at rev-vdW-DF2's lattice (a = 2.839 Å), and is 6.2 Å thick, with its lowest 50% of atoms held and Al and Co outermost. It's the face that NiAl and RhAl have lowest in rev-vdW-DF2, and its surface energy is 5% above that of CoAl's own lowest, (210), at the middle of the film's range of chemical potentials. In rev-vdW-DF2's tests of this slab with Cl, CO and an adatom, a finer k-mesh than the energies' moved an energy of adsorption by up to 0.02 eV (0.8%), a wider cell (where the site was the same) by 0.006 eV (0.3%), and more held layers by 0.04 eV (1.9%), where the percentages are of those energies' mean size. The clean slab has no moment in rev-vdW-DF2, but r²SCAN+rVV10 has a magnetic state that is 41 meV an atom lower, which isn't used.", "method": "Plane-wave PAW DFT in our DFT code. rev-vdW-DF2 made the structures and vibrations, from starts that learned potentials proposed, and r²SCAN+rVV10, optB88-vdW and RPBE are single points on those structures. optB88-vdW is close kin to rev-vdW-DF2, so their agreement shows little, and RPBE has no dispersion, so it binds large fragments too weakly. A star marks what is adsorbed. Each fragment is alone in its cell on a clean face, where a film that grows is crowded and rough. Energies are electronic, with no zero-point energy unless they say so. The slab is Al56Co56, with its lowest 56 atoms held, in a cell of 1.60 nm² by 25 Å, with a dipole correction. Its k-mesh is 2×2 shifted for structures and 2×2 shifted for energies, which are extrapolated from a Gaussian smearing of 0.2 eV. Each energy had a search for lower electronic states. rev-vdW-DF2's also tested for a magnet, and the other methods have spin only where it found one. Wavenumbers are with the slab held still, so by the reduced mass the stretch of a bond to one of its atoms is too low, by up to about half where that atom is much the lighter. Reactants and products are each at their lowest found, and apart, from runs that aren't among those timed here. Atoms count as bonded within 1.22 times the sum of their covalent radii plus 0.1 Å, and hollows of different stacking aren't told apart.", "search": "The learned potential PET-MAD began 32 scans, and refined the lowest, which it also tried at 24 other places. Another learned potential climbed from 32 copies of the lowest tops. DFT tried 2 of the lowest paths, and a lower one may exist. Moves between sites and conformers are taken to be faster than the step. One calculator jumped between all these structures, which is the likely cause of any warning on its trajectory's energy.", "known_errors": ["Against 15 barriers of small molecules on Ru, Rh, Ir and NiAl, derived from measurements (three are those of functionals that match molecular beams, one of them RPBE), the mean absolute error was 0.41 eV (46% of the mean size) in rev-vdW-DF2, 0.50 (55%) in r²SCAN+rVV10, 0.35 (39%) in optB88-vdW and 0.16 (18%) in RPBE. On average rev-vdW-DF2 put the 7 from the gas 0.56 eV (77%) too low, the 5 splittings on the surface 0.29 eV (31%) too low and the 3 recombinations 0.28 eV (22%) too high. In rev-vdW-DF2, 29 differences between them of over 0.2 eV (0.87 on average) were 58% off, and 86% had the right sign. So rev-vdW-DF2 missed our pass mark (0.2 eV and 25%, with differences under 50% off and 85% right in sign). RPBE met it. Trends between faces are barely tested. No measured case had a halogen, a precursor or a large ligand, or was on Mo or a silicide.", "In all 26 whole reactions that were checked against tabulated enthalpies (of metal halides, carbonyls and RuO₄), all four methods put the way from the gaseous precursor to the film too far uphill, by a mean 1.6 to 1.9 eV a molecule (47% to 57% of the mean size). Their spread doesn't show this error, and how it's shared among the steps is unknown.", "A random 162 steps were searched again on PET-MAD alone, about three times as hard and from another seed. In rev-vdW-DF2 its top was over 0.1 eV lower (about 14% of a typical barrier) in 24, and that much higher in 11. Only 10 of the lower ones were converged saddles that lead to the products, and those were at most 0.5 eV lower.", "As a test of the program alone, VASP made r²SCAN+rVV10 single points on the same structures for 1099 steps of smaller fragments without spin. Its barriers differed from our DFT code's by a mean 0.004 eV (0.6% of their mean size), and by at most 0.03."], "outcome": "The top is a saddle that was converged on DFT's forces, with a negative curvature along its mode. DFT relaxations from its two sides gave the structures before and after it. Those could stop at 0.05 eV/Å, so either may be a shelf and no true minimum. It's the highest point of a path of several stages, not all of which DFT followed.", "top_above_the_reactants_eV": {"r²SCAN+rVV10": 2.15, "optB88-vdW": 2.07, "RPBE": 2.94}, "reaction_energy_eV": {"rev-vdW-DF2": 0.89, "r²SCAN+rVV10": 0.9, "optB88-vdW": 1.03, "RPBE": 2.12, "range": "1.23 eV, 100% of their mean size (0.14 eV without RPBE)", "signs": "agree"}, "rates": {"about": "By transition-state theory, at kT/h over the highest in free energy of the top and the two sides, with no tunnelling, diffusion or count of equivalent paths. Where two fragments meet, a constant is per site, and is to be multiplied by both coverages. The adsorbate's atoms vibrate harmonically on a rigid slab, with imaginary modes and those under 50 cm⁻¹ raised to that, which understates the entropy of what is loosely bound.", "°C": [200, 300, 400], "forward": {"rev-vdW-DF2_zero_point_change_to_the_top_eV": -0.04, "rev-vdW-DF2_prefactor_over_the_top_at_300_°C_per_s": "3.7e+10", "log10_rate_constant_per_s": {"rev-vdW-DF2": [-10.2, -6.6, -4.0], "r²SCAN+rVV10": [-11.9, -8.0, -5.2], "optB88-vdW": [-11.0, -7.2, -4.6], "RPBE": [-20.3, -14.9, -11.2], "range": [10.1, 8.3, 7.2], "range_without_RPBE": [1.7, 1.4, 1.2]}}, "backward": {"rev-vdW-DF2_zero_point_change_to_the_top_eV": -0.03, "rev-vdW-DF2_prefactor_over_the_top_at_300_°C_per_s": "3.3e+13", "log10_rate_constant_per_s": {"rev-vdW-DF2": [2.0, 4.1, 5.5], "r²SCAN+rVV10": [0.3, 2.7, 4.3], "optB88-vdW": [2.7, 4.7, 6.0], "RPBE": [5.0, 6.5, 7.6], "range": [4.7, 3.8, 3.3], "range_without_RPBE": [2.4, 2.0, 1.7]}}}, "in_rev-vdW-DF2": {"apart": {"Al(iPr-amd)*": "Al to 2 Al and 2 Co", "Al*": "Al to 2 Al and 2 Co", "iPr-amd*": "C to 1 Co; N to 1 Al and 1 Co (×2)"}, "along_the_path": {"before": {"eV_against_the_top_on_the_structures_mesh": -1.09, "parting_Al1–N7_Å": 1.97, "bonded": "Al to 2 Al and 2 Co; N to 1 Al and 1 Co; H to 1 Co"}, "top": {"eV_against_the_top_on_the_structures_mesh": 0.0, "parting_Al1–N7_Å": 2.78, "bonded": "Al to 2 Al and 2 Co; N to 1 Al; N to 1 Al and 1 Co; H to 1 Co"}, "after": {"eV_against_the_top_on_the_structures_mesh": -0.73, "parting_Al1–N7_Å": 3.8, "bonded": "Al to 2 Al and 2 Co; N to 1 Al; H to 1 Co; N to 1 Co"}}, "at_the_top": {"bonds_to_the_slab_Å": {"Al1–Co(s)": [2.26, 2.41], "Al1–Al(s)": [2.68, 2.75], "N7–Al(s)": [2.44], "N18–Co(s)": [2.09], "N18–Al(s)": [2.13], "H20–Co(s)": [1.79]}, "own_bonds_Å": {"C2–C6": 1.51, "C6–N7": 1.31, "N7–C8": 1.48, "C8–C10": 1.53, "C8–C14": 1.53, "C6–N18": 1.4, "N18–C19": 1.51, "C19–C21": 1.53, "C19–C25": 1.53}, "bader_charge_e": 0.05, "bader_charges_e": {"Al1": 0.89, "C2": 0.01, "C6": 0.94, "N7": -1.24, "C8": 0.34, "C10": 0.0, "C14": 0.02, "N18": -1.22, "C19": 0.3, "C21": 0.01, "C25": 0.01}, "work_function_eV": {"clean": 5.01, "with_it": 3.85}, "d_band_centre_of_the_bonded_atoms_when_clean_eV": -0.72, "largest_move_of_a_slab_atom_Å": 0.18, "wavenumbers_cm-1": "148i 59 60 80 88 115 134 143 157 171 193 195 208 218 238 252 274 286 293 336 352 376 400 421 467 475 514 564 660 748 785 854 881 902 913 917 928 961 999 1002 1073 1085 1100 1115 1128 1149 1166 1235 1297 1330 1337 1341 1347 1349 1361 1362 1401 1417 1419 1423 1427 1434 1436 1445 1452 1456 1479 2470 2896 2914 2920 2922 2924 2951 2980 2983 2984 2987 3000 3006 3008 3015 3043 3078", "structure_Å": "Al1 0.00 0.00 1.68; C2 -0.87 4.26 3.62; H3 -1.58 5.00 3.24; H4 -1.28 3.83 4.55; H5 0.06 4.78 3.88; C6 -0.61 3.20 2.59; N7 0.56 2.61 2.47; C8 1.58 2.83 3.52; H9 1.06 2.96 4.48; C10 2.48 4.05 3.29; H11 3.01 4.30 4.22; H12 1.92 4.94 2.95; H13 3.23 3.83 2.52; C14 2.45 1.57 3.64; H15 1.85 0.69 3.89; H16 3.21 1.71 4.42; H17 2.97 1.38 2.69; N18 -1.63 2.83 1.70; C19 -2.97 2.62 2.37; H20 -3.64 2.21 1.54; C21 -3.73 3.79 2.97; H22 -4.81 3.56 2.95; H23 -3.46 3.97 4.02; H24 -3.59 4.74 2.42; C25 -2.90 1.46 3.37; H26 -2.25 1.71 4.22; H27 -2.53 0.54 2.90; H28 -3.91 1.26 3.76; Al(s) -1.41 1.55 0.01; Al(s) 1.00 -1.85 -0.09; Co(s) 0.98 0.65 -0.25; Co(s) -1.34 -0.93 -0.08; Al(s) 0.98 3.09 0.12; Co(s) -1.49 3.96 -0.06; Co(s) -3.78 2.31 -0.23"}}, "notes": ["Whatever has over nine atoms other than H is in a wider cell than the rest. Each energy is taken against its own cell's clean slab."], "doubts": ["Some of these results are doubtful; see the notes after them."], "notes_on_the_results": {"doubts": ["The top had the program's warning on its electronic state: unconfirmed nonmagnetic state."]}, "run_times": ["a search for a fragment's poses with the learned potential PET-MAD (140 atoms): 1,268 s on 16 vCPUs (AMD EPYC).", "a search for a step's saddles with the learned potential PET-MAD (140 atoms): 3,119 s on 16 vCPUs (AMD EPYC).", "rev-vdW-DF2 search for a saddle and its ends in our DFT code, with the learned potential PET-MAD choosing the steps, 2 runs (140 atoms): 1,260 to 2,183 s each on 16 vCPUs (AMD EPYC, Intel Xeon).", "rev-vdW-DF2 relaxation of a slab in our DFT code (112 atoms): 90 s on 16 vCPUs (AMD EPYC).", "rev-vdW-DF2 single point on a slab in our DFT code, with a search for lower electronic states, 3 runs (112 to 140 atoms): 39 to 11,497 s each on 16 vCPUs (AMD EPYC, Intel Xeon).", "r²SCAN+rVV10 single point on a slab in our DFT code, with a search for lower electronic states, 2 runs (112 to 140 atoms): 229 to 253 s each on 16 vCPUs (AMD EPYC, Intel Xeon).", "optB88-vdW single point on a slab in our DFT code, with a search for lower electronic states, 2 runs (112 to 140 atoms): 59 to 61 s each on 16 vCPUs (AMD EPYC).", "RPBE single point on a slab in our DFT code, with a search for lower electronic states, 2 runs (112 to 140 atoms): 37 to 41 s each on 16 vCPUs (AMD EPYC).", "searches for saddles and their ends with a learned potential, and not DFT (140 atoms): 37 s on one shared H100.", "rev-vdW-DF2 force constants of an adsorbate by finite differences in our DFT code, 5 runs (140 atoms): 681 to 1,171 s each on 16 vCPUs (AMD EPYC)."]}